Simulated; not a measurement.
{"film": "amorphous In–Zn oxide (In:Zn = 2:1)", "defect": "one added O", "series": "Added O atoms in amorphous In–Zn oxide (In:Zn = 2:1), from site to site", "method": "Plane-wave PAW DFT in our DFT code, at the one k-point (¼, ¼, ¼) and at the film's own fixed lattice. r²SCAN found the structures, with the middle of a smooth cutoff at 330 eV in the searches and then at 540 eV. HSE06, DD-PBE0 and HISS are single points at those structures, at 510 eV. DD-PBE0 has 1/ε∞ = 0.246 of exact exchange, by the film's calculated ε∞, and HISS is a double range-separated hybrid. An even number of electrons was relaxed without spin, and then tested for a lower magnetic state in r²SCAN, but in the hybrids only at a peroxide's saddles with a narrow gap. \"HSE06, relaxed\" is no single point, but has each structure converged again in HSE06. At each charge DFT relaxed starting structures about the site. Where a first round of those gave a form of the wanted sort, with an even number of electrons, a learned potential proposed more. The lowest form of that sort was taken, which needn't be the lowest in the cell. Where hops were searched, it then settled, step by step, into any lower minimum that it reaches with its charge kept, either over less than 0.2 eV or, if that minimum is no hop away, by a way no higher than its lowest hop. The film wasn't annealed about it. At −2 the added O is an oxide ion like the rest, and is taken to be the one that is left over when all O are matched to the perfect film's sites by the least movement. At 0 two O are bonded, as a peroxide. The first starts lay within about 3.5 Å of the chosen O, and were followed wherever they relaxed to. The charge −1, which has one hole within 4.2 Å of the added O, was searched from their forms. A single hole counts as trapped if two atoms have at least 0.45 of its spin in r²SCAN, by Hirshfeld's moments. r²SCAN tends to spread a hole, and to distort the film too little about it. It may find none where a hybrid would, and the hybrids' single points may bind one too weakly. That, or a missed form, would make the correlation energy U too low. So a hole was also relaxed in HSE06 directly, with the metals pushed back from one O near the defect, and the spin set there. It began from r²SCAN's lowest minimum, or from the form with no hole, and r²SCAN's starts may include its result. In \"HSE06, relaxed\", levels and comparisons between sites take the lower of the two forms, unless that hole went over 4.2 Å away. Where it's over 0.1 eV the lower, those comparisons leave out the other methods' values that involve this charge, as a film's means always do. They leave out those values in every method where HSE06's hole didn't stay at the defect, and r²SCAN's lies over 0.2 eV above one that spread or went elsewhere. A formation energy has the Fermi level at the same method's conduction edge, counts O from ½O₂ at rest, and has Kumagai and Oba's correction for a charge's images. A level (q/q′) is the Fermi level at which those charges' lowest forms tie. Unless they say otherwise, levels are counted from the same method's conduction edge in the perfect cell, with its atoms at rest, so a positive one is in the band. The valence edge is that cell's highest filled level, and a level under it means that the holes would rather be in the band. Two charges' forms may lie at different places, and what is calculated from both then includes the energy of that move. The edges are from a 2×2×2 mesh through Γ. Electrons that spread over more than a quarter of the atoms are the band's, and give no value. Atoms' charges and spins, lengths and harmonic wavenumbers are r²SCAN's, the last with all but the defect's own atoms held. A free energy adds the ideal gases, those atoms' modes and an O₂'s spin states, less the chosen O's three modes for each O of the film that those atoms include or replace, and no other change in the film's vibrations or edges. To see whether the glass itself had relaxed, each of r²SCAN's forms was undone and relaxed, which can miss a gain. A form one hop away wasn't, and may include one. It's the end of a hop that was recorded, and others may end lower. In, Ga and Zn count as bonded to O, F or N within 2.65, 2.35 and 2.5 Å, and to Cl within 0.35 more. Two anions are bonded within 2.1 Å, or 2.3 with Cl. A metal's count of O leaves out an added O₂. Its bond to O is broken or made if it passes that length by 0.15 Å on both sides. Coordinates are in Å from the middle of the defect's anions, or from the O that has most of a lone hole, as are a form's distances to the chosen site and to other forms. The film's change leaves out any atom that is added or taken out, with its bonds.", "film's_making": "The film is modelled by 8 cubic, periodic and stoichiometric cells of 168 atoms, with no surface and no hydrogen of their own. A learned potential cooled each from a melt, at 30 K/ps from 1,900 to 700 K, at no pressure. Most compositions were cooled more slowly, but those like this one then tend to crystallise. r²SCAN relaxed the cells to zero pressure, though a cube keeps a shear stress of about 1 GPa, and aged them: it put a vacancy (neutral, and +2) or a proton at each O, or a hydride beside each metal atom, relaxed, undid that and relaxed again, and kept any form that was over 0.04 eV lower with no O–O or metal–metal bond. A wider search can still find lower ones. A sputtered or ALD film isn't made so, and its structure may differ.", "known_errors": "At 30 sites of ten such defects in three compositions, r²SCAN's search was repeated with up to twice the starts and other random shakes. Of their 55 forms, 51 kept their energy within 0.05 eV. The other four differed by 0.3 to 0.5 eV (20 to 35% of r²SCAN's mean gap), two each way, so a search can miss a lower form. In cells four times as large, relaxed again in r²SCAN at the lower cutoff and with no new search, 55 formation energies moved by 0.13 eV, and 39 levels by 0.12 (root mean squares; both about 9% of that gap). Those of charged added O, of two holes and of two trapped electrons moved by up to 0.5. At the same structures, 16 r²SCAN levels differed in VASP by 0.04 eV, and 47 formation energies by 0.08 (root mean squares; 3 and 6% of that gap). From each method's conduction edge, 27 two-electron levels of added O, and of N, F or Cl in an O's place, lay on average 0.60 eV higher in r²SCAN than in the RPA with G₀W₀'s edge, and 0.42 higher in HSE06 (20 and 14% of G₀W₀'s gap). DD-PBE0's and HISS's differed from the RPA's by 2 and 4% of it (root mean squares).", "lab_check": "No energy or level of this defect in an amorphous film was compared with a measurement, so those and their trends with composition are unchecked. We found no sound measured energy of a peroxide of In, Ga or Zn. In crystals, the enthalpies of making Li₂O₂, SrO₂ and BaO₂ from their metals' oxides and O₂ were compared with measured ones, at 298 K and with r²SCAN's harmonic modes. HSE06's were too high by 0.29 eV for each added O (a root mean square; 49% of their size), which misses our bar of 0.2 eV, DD-PBE0's by 49%, HISS's by 41% and r²SCAN's by 27%. HSE06's changes between metals were off by 17% of the measured changes, within our bar of 50%. HSE06's gap of amorphous InGaZnO₄ is 21% under measured ones, and DD-PBE0's and HISS's are 8 to 9% over.", "cell": {"atoms": "In48 Zn24 O96", "side_Å": 13.01, "film's_density_g/cm³": 6.48}, "site": "cell 7, site 147, an O that was chosen at random, apart from its cell's others, though its defect then led to a lower form of the cell", "cell's_gap_eV": {"r²SCAN": 0.95, "HSE06": 1.97, "DD-PBE0": 2.62, "HISS": 2.86, "HSE06, relaxed": 2.04}, "calculated_static_permittivity_in_the_correction": 14.2, "charges": [{"charge": "0", "starting_structures": "45", "it_is": "a peroxide ion", "bonds": ["O–O at 1.547 Å"], "its_anions": [{"atom": "O", "its_metals_(and_how_many_O_each_has)": "In at 2.21 Å (5 O), In at 2.22 Å (7 O), In at 2.26 Å (6 O)", "Bader_charge_e": -0.76}, {"atom": "O", "its_metals_(and_how_many_O_each_has)": "In at 2.20 Å (6 O), In at 2.37 Å (6 O), In at 2.47 Å (7 O)", "Bader_charge_e": -0.73}], "from_the_chosen_site_Å": 2.57, "film's_change": {"furthest_move": "O by 1.50 Å", "move_over_0.5_Å": "7 O, 1 Zn and 3 In", "bonds_broken": "4 In–O and 1 Zn–O", "bonds_made": "4 In–O and 1 Zn–O"}, "atoms_within_3.5_Å_xyz": "O 0.76 -0.06 0.10; O -0.76 0.06 -0.10; In 0.00 -1.53 -1.43; In 0.67 1.80 -1.11; In 1.00 0.59 2.20; O 0.52 2.36 1.07; O 0.22 0.15 -2.73; O 0.70 -2.78 0.08; O -0.84 -0.05 2.75; In -2.52 0.00 1.49; Zn -0.97 -3.04 1.14", "its_own_atoms'_wavenumbers_cm⁻¹": [787, 467, 419, 358, 242, 147], "to_add_for_a_free_energy_eV": {"against": "0.2 bar of O₂", "100 °C": 0.36}}, {"charge": "−1", "starting_structures": "8, of which 7 spread the hole over many atoms", "its_anions": [{"atom": "O", "its_metals_(and_how_many_O_each_has)": "In at 2.19 Å (6 O), In at 2.25 Å (6 O), In at 2.55 Å (7 O)", "Bader_charge_e": -0.87, "spin": 0.73}], "atoms_with_at_least_0.1_of_the_hole's_spin": [{"atom": "O", "its_metals_(and_how_many_O_each_has)": "In at 2.19 Å (6 O), In at 2.25 Å (6 O), In at 2.55 Å (7 O)", "Bader_charge_e": -0.87, "spin": 0.73, "is_the_defect's_own_atom": true}], "from_the_chosen_site_Å": 2.86, "film's_change": {"furthest_move": "O by 1.52 Å", "move_over_0.5_Å": "4 O and 1 Zn", "bonds_broken": "2 In–O and 1 Zn–O", "bonds_made": "3 In–O and 1 Zn–O"}, "atoms_within_3.5_Å_xyz": "O 0.00 0.00 0.00; In 1.22 -1.53 -0.97; In -1.45 -0.24 1.71; In 1.81 1.55 -0.91; O -2.65 -0.17 -0.14; O 2.67 -0.14 0.14; In -1.82 1.82 -0.96; O -1.67 2.01 1.15; O 1.36 -0.05 -2.51; O 0.36 -0.37 2.82; O 1.52 2.10 1.26; O -0.66 -2.33 -1.78; Zn -2.24 -1.98 -0.59; In 2.20 0.27 2.18; O -1.54 -2.39 1.33; O 0.18 2.75 -1.51; O -1.49 0.89 -2.77", "formation_energy_eV": {"r²SCAN": 0.2, "HSE06": 0.43, "DD-PBE0": 0.13, "HISS": -0.18, "HSE06, relaxed": 0.4}, "of_which_the_images'_correction_in_r²SCAN_eV": 0.08, "the_hole_as_it_relaxed_in_HSE06_directly,_with_that_method's_lengths_and_spins": {"its_anions": [{"atom": "O", "its_metals_(and_how_many_O_each_has)": "In at 2.20 Å (6 O), In at 2.26 Å (6 O), In at 2.60 Å (7 O)", "spin": 0.83}], "atoms_with_at_least_0.1_of_the_hole's_spin": [{"atom": "O", "its_metals_(and_how_many_O_each_has)": "In at 2.20 Å (6 O), In at 2.26 Å (6 O), In at 2.60 Å (7 O)", "spin": 0.83, "is_the_defect's_own_atom": true}], "from_the_chosen_site_Å": 2.87, "from_the_other_charges'_forms_Å": {"0": 1.2, "−2": 3.4}, "film's_change": {"furthest_move": "O by 1.52 Å", "move_over_0.5_Å": "4 O and 1 Zn", "bonds_broken": "2 In–O and 1 Zn–O", "bonds_made": "3 In–O and 1 Zn–O"}, "formation_energy_eV": {"HSE06, relaxed": 0.4}}}, {"charge": "−2", "starting_structures": "48", "it_is": "an oxide ion", "its_anions": [{"atom": "O", "its_metals_(and_how_many_O_each_has)": "Zn at 1.87 Å (4 O), Zn at 2.08 Å (4 O), In at 2.25 Å (6 O), In at 2.26 Å (6 O)", "Bader_charge_e": -1.3}], "from_the_chosen_site_Å": 5.18, "film's_change": {"furthest_move": "O by 1.93 Å", "move_over_0.5_Å": "5 O and 3 Zn", "bonds_broken": "1 In–O and 4 Zn–O", "bonds_made": "6 In–O and 2 Zn–O"}, "its_own_atoms'_wavenumbers_cm⁻¹": [591, 352, 301], "highest_filled_Kohn–Sham_level,_where_it's_over_the_valence_edge_and_lies_at_the_defect,_from_the_conduction_edge_eV": {"r²SCAN": -0.55, "HSE06": -1.61, "DD-PBE0": -2.26}, "formation_energy_eV": {"r²SCAN": -0.46, "HSE06": -0.43, "DD-PBE0": -1.02, "HISS": -1.37, "HSE06, relaxed": -0.53}, "of_which_the_images'_correction_in_r²SCAN_eV": 0.33, "to_add_for_a_free_energy_eV": {"against": "0.2 bar of O₂"}}], "between_the_charges'_forms_in_r²SCAN_Å": {"0 and −1": 1.2, "0 and −2": 3.6, "−1 and −2": 3.5}, "levels_from_the_conduction_edge_eV": {"(0/−2)": {"r²SCAN": -0.74, "HSE06": -0.8, "DD-PBE0": -1.1, "HISS": -1.21, "HSE06, relaxed": -0.85}, "(−1/−2)": {"r²SCAN": -0.66, "HSE06": -0.86, "DD-PBE0": -1.15, "HISS": -1.19, "HSE06, relaxed": -0.93}}, "those_levels_over_the_valence_edge_eV": {"(0/−2)": {"r²SCAN": 0.21, "HSE06": 1.17, "DD-PBE0": 1.53, "HISS": 1.65, "HSE06, relaxed": 1.19}, "(−1/−2)": {"r²SCAN": 0.29, "HSE06": 1.12, "DD-PBE0": 1.47, "HISS": 1.67, "HSE06, relaxed": 1.12}}, "correlation_energy_U,_the_second_electron's_level_less_the_first's_eV": {"r²SCAN": 0.14, "HSE06": -0.11, "DD-PBE0": -0.1, "HISS": 0.05, "HSE06, relaxed": -0.15}, "stablest_of_these_charges_at_the_conduction_edge,_before_any_hop": {"r²SCAN": "−2", "HSE06": "−2", "DD-PBE0": "−2", "HISS": "−2", "HSE06, relaxed": "−2"}, "those_methods_agree_on_it": true, "notes": ["Adding this defect and undoing it lowered the cell by 0.06 eV in r²SCAN, so the search began again from the lower cell, in which the chosen O may have moved, and all values are counted from that.", "At charge 0, the film doesn't go back once the defect is undone, but in r²SCAN stays 0.18 eV over where it began.", "At charge −1, the film doesn't go back once the defect is undone, but in r²SCAN stays 0.18 eV over where it began.", "At charge −2, the film doesn't go back once the defect is undone, but in r²SCAN stays 0.34 eV over where it began."], "note_on_the_runs": "A run of rough relaxations has up to four, with the time of all and the steps of the longest.", "run_times": ["rough r²SCAN relaxations of a search, in our DFT code, 82 runs (168 to 169 atoms): 61 to 1,982 s each on 4 vCPUs (AMD EPYC, Intel Xeon).", "relaxations with a learned potential, and not DFT, 4 runs (169 atoms): 3 to 7 s each on one shared H100.", "r²SCAN relaxation and single point, in our DFT code, 13 runs (168 to 169 atoms): 189 to 788 s each on 8 vCPUs (AMD EPYC, Intel Xeon).", "single points in HSE06, DD-PBE0, HISS, with the search for lower states, in our DFT code, 7 runs (168 to 169 atoms): 40 to 126 s each on one H100.", "HSE06 relaxation and single point, in our DFT code, 9 runs (168 to 169 atoms): 22 to 66 s each on one H100.", "r²SCAN force constants by finite differences, in our DFT code, 6 runs (168 to 169 atoms): 159 to 669 s each on 8 vCPUs (AMD EPYC, Intel Xeon).", "the molecule O₂ in each method, in our DFT code (2 atoms): 246 s on 8 vCPUs (AMD EPYC).", "single points in r²SCAN, HSE06, DD-PBE0, HISS, with the search for lower states, in our DFT code (168 atoms): 131 s on one H100.", "single points in HSE06, with the search for lower states, in our DFT code (168 atoms): 41 s on one H100."]}